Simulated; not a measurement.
{"formula": "PdAu6In2", "space_group": "C2/m", "property": "band gap", "method": {"name": "HSE06, without phonons or spin–orbit coupling", "program": "dft", "known_error": "In our tests HSE06 closed several narrow gaps, of up to 0.3 eV, and an optical one of 0.75 eV. A zero can also be false where the real crystal has a lower symmetry."}, "values": {"band_gap_eV": 0.0, "band_gap_with_spin_orbit_eV": null}, "structure": {"cell": {"a": 9.68, "b": 4.105, "c": 8.725, "beta": 111.7}, "sites": [["Pd", "2a", 0, 0, 0], ["Au", "4i", 0.0052, 0, 0.669], ["Au", "4i", 0.3318, 0, 0.1088], ["Au", "4i", 0.3315, 0, 0.446], ["In", "4i", 0.3401, 0, 0.784]], "relaxed_in": "r²SCAN", "starting_structure": "a calculated one from the Alexandria database"}, "ground_state": {"method": "r²SCAN", "program": "dft", "energy_above_hull_meV_per_atom": 4, "band_gap_eV": 0.0, "band_gap_with_spin_orbit_eV": 0.0, "magnetic_order": "none"}, "notes_on_the_results": {"notes": ["HSE06 with spin–orbit coupling wasn't run, since so plain a metal would have no gap with it either."]}, "run_times": {"this_property": ["HSE06 single point with band energies (9 atoms, 98 k-points, bands at 9 k-points): 47 s on 16 vCPUs (Intel Xeon)."]}}